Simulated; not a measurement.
{"title": "Diffusion of Cu through hexagonal NbN, by N vacancies", "series": ["Cu in conducting nitrides, on a non-metal's site", "Guests in hexagonal NbN, on the N site"], "method": "Plane-wave PAW DFT in our DFT code, in a neutral periodic cell of the ideal crystal, of fixed size, at 0 K, with no zero-point energy or spin–orbit coupling. The learned potential PET-OMat-S 1.0 proposed starting structures, and gives none of the values. r²SCAN relaxed them with quicker settings: a 2×2×2 k-mesh, a smearing of 0.2 eV, coarser grids, larger cores for a host's late metals, and plane waves that fade out around 390 eV. r²SCAN's energies are single points at those structures, on a 6×6×6 mesh (interpolated from a coarser one) with that cutoff at 510 eV and a search for lower electronic and magnetic states, and are extrapolated from a smearing of 0.1 eV to none. PBEsol, RPBE and optB86b-vdW gave single points on the coarse mesh, with spin only where r²SCAN has moments and with those structures stretched to each one's own lattice, and take r²SCAN's correction for the mesh. ", "search": "The potential found 10 forms and tried 53 paths between them. r²SCAN then made 13 relaxations, screened the saddles that could matter by single points, and made 8 climbing-image elastic bands, from bent starts. No saddle's vibrations were calculated. The search allows one vacancy, within 5.2 Å of the guest, and at most one host atom on a wrong site, so it leaves out clusters of vacancies. This is diffusion through the perfect lattice, while in a real film grain boundaries are often much faster.", "definitions": "The migration barrier is the highest saddle of the lowest path found on which the guest can travel without end, over the defect's lowest form. The pair has to travel as a whole, so the vacancy must also get round the guest, or leave it and come back. A binding energy is positive where the two attract. The activation energies are the highest saddle over the lone guest on its site, with and without the cost of making the vacancy, and hold at low temperature while few guests are paired. But where a vacancy costs less than the binding energy, most guests on these sites are paired in equilibrium, so the one with equilibrium vacancies counts from the pair, and equals the migration barrier. Clusters aren't allowed for. A guest that prefers another sort of site has to pay that difference too. A removed host atom goes to a reservoir at either of two limits. Each is where the host meets that pure element (body-centred cubic Nb; N₂ gas) or, if that comes first, where the other element's vacancies cost nothing. Each method has its own limits, which are named as in r²SCAN. These are outer bounds, which ignore antisites, the host's other compounds and any that the guest would form. A relaxation volume is by how much the defect would swell the crystal at a fixed shape (which the bulk modulus also assumes), and directions are on the conventional cell's three axes.", "known_errors": "Against measurements, the main method's activation energies with equilibrium vacancies, taken at a pure element's chemical potential or midway between the two and not at these records' narrower limits, were 51% off on average (2.25 eV, and at worst 101% too high, for Mo in MoSi₂) for 10 cases in TiC, ZrC, NbC, NiAl, MoSi₂, TiSi₂, CoSi₂ and TiN, and 9 were too high. That misses our mark for the values. The other functionals erred alike. The cell's size and the search's limits explain a part. The rest, which wasn't tested, is probably that real samples are off stoichiometry, and diffuse by clusters of defects or along boundaries. So diffusion in a real film may be many decades faster. The barrier wasn't checked apart from the other terms. In tests, a final mesh 1.6 times as dense moved 9 barriers by 0.01 eV on average (0.4% of their size, and 0.03 eV at most), and 21 vacancies' formation energies by 0.03 eV on average (1.4% of their size, and 0.13 eV at most). Cells of twice the size moved 14 barriers by 0.09 eV on average (3.0% of their size, and 0.39 eV at most), and 12 vacancies' formation energies by 0.07 eV on average (2.3% of their size, and 0.29 eV at most). VASP in our DFT code's place moved 7 barriers by 0.01 eV on average (0.3% of their size, and 0.02 eV at most), and 4 vacancies' formation energies by 0.01 eV on average (0.3% of their size, and 0.02 eV at most). The search can miss a lower path or form. Of 53 routes that a test searched again, twice as hard and with other potentials, 4 ended with a saddle or a resting form over 0.1 eV lower, and 2 with one that much higher, by up to 23% of the barrier. Binding energies are less sure in proportion. The denser mesh moved 7 of them by 0.03 eV on average (9% of their size, and 0.06 eV at most), and the larger cells moved 10 by 0.04 eV (10%, and 0.14 eV at most).", "host": {"name": "hexagonal NbN", "structure": "WC type", "space_group": "P-6m2 (187)", "r²SCAN lattice constants, Å": [2.953, 2.953, 2.876], "r²SCAN bulk modulus, GPa": 332, "supercell": "128 sites, at least 11.5 Å from their images", "formation energy, eV per atom": {"r²SCAN": -1.33, "PBEsol": -1.33, "RPBE": -0.95, "optB86b-vdW": -1.34}, "r²SCAN mean Bader charges, e": {"Nb": 1.59, "N": -1.59}, "r²SCAN chemical potentials, in eV from the pure elements'": {"Nb-rich": {"Nb": 0.0, "N": -2.66}, "N-rich": {"Nb": -2.66, "N": 0.0}}}, "values": {"migration barrier, eV": {"r²SCAN": 2.87, "PBEsol": 2.55, "RPBE": 2.46, "optB86b-vdW": 2.58}, "vacancy's formation energy, eV": {"against pure N": {"r²SCAN": 4.62, "PBEsol": 4.64, "RPBE": 3.73, "optB86b-vdW": 4.63}, "Nb-rich": {"r²SCAN": 1.96, "PBEsol": 1.97, "RPBE": 1.82, "optB86b-vdW": 1.96}, "N-rich": {"r²SCAN": 4.62, "PBEsol": 4.64, "RPBE": 3.73, "optB86b-vdW": 4.63}}, "activation energy with equilibrium vacancies, eV": {"Nb-rich": {"r²SCAN": 4.19, "PBEsol": 3.87, "RPBE": 3.66, "optB86b-vdW": 3.91}, "N-rich": {"r²SCAN": 6.85, "PBEsol": 6.53, "RPBE": 5.57, "optB86b-vdW": 6.58}}, "binding energy of the lowest pair, eV": {"r²SCAN": 0.64, "PBEsol": 0.65, "RPBE": 0.62, "optB86b-vdW": 0.63}, "activation energy at a fixed concentration of vacancies, eV": {"r²SCAN": 2.23, "PBEsol": 1.9, "RPBE": 1.84, "optB86b-vdW": 1.95}, "r²SCAN binding energy of a pair 5.11 Å apart, partly with the quicker settings, eV": 0.07, "the path's highest hop that moves the guest": {"in which": "the guest moves 1.28 Å", "its top over the lowest pair, eV": {"r²SCAN": 0.51, "PBEsol": 0.68, "RPBE": 0.55, "optB86b-vdW": 0.65}}, "directions": "That barrier is for travel within the (0 0 1) plane or any equivalent. A vacancy that goes further than 5.2 Å from the guest wasn't tried, and might open more directions at that barrier.", "migration barrier in all three dimensions (an upper bound), eV": {"r²SCAN": 5.29, "PBEsol": 5.21, "RPBE": 4.72, "optB86b-vdW": 5.12}, "agreement": "r²SCAN, PBEsol, RPBE and optB86b-vdW put the migration barrier from 2.46 to 2.87 eV, a spread of 14% of r²SCAN's value."}, "rates": {"about": "Each is log₁₀ of a rate in s⁻¹, as ν exp(−E/kT) with that functional's energy. ν is 11 THz, the frequency in a sine-shaped well of the limiting hop's r²SCAN height, length and mass. That leaves out the entropy and the number of equivalent hops, which can add two or more decades, and an error of 0.1 eV is 0.75 decades at 400 °C.", "one pair's passages over the highest saddle": {"100 °C": {"r²SCAN": -25.7, "PBEsol": -21.4, "RPBE": -20.2, "optB86b-vdW": -21.8}, "400 °C": {"r²SCAN": -8.5, "PBEsol": -6.1, "RPBE": -5.4, "optB86b-vdW": -6.3}, "800 °C": {"r²SCAN": -0.5, "PBEsol": 1.1, "RPBE": 1.5, "optB86b-vdW": 0.9}}}, "the lowest form, in r²SCAN": {"form": "The guest is on a site of N, 0.19 Å from its centre. Empty site: N (2.8 Å from the guest).", "guest's nearest atoms' distances, Å": {"Nb": [2.29, 2.3, 2.33, 2.33, 2.42, 2.42], "N": [2.88, 2.92, 2.92, 2.96]}, "guest's Bader charge, e": -0.91, "guest's Bader volume, Å³": 12.9, "guest's moment, μB": 0.0, "relaxation volume, Å³": 9.8, "atoms around the guest (x y z from it, Å)": "Nb 1.40 1.01 -1.52; Nb 1.40 1.01 1.52; Nb -0.20 -1.78 -1.49; Nb -0.20 -1.78 1.49; Nb -1.70 0.91 -1.47; Nb -1.70 0.91 1.47; N 1.28 -2.59 0.00; N -0.19 0.04 -2.91; N -0.19 0.04 2.91; N 1.34 2.64 0.00; N -1.67 -2.57 0.00; N -1.67 2.61 0.00; N -3.16 0.05 0.00"}, "the highest saddle, in r²SCAN": {"on a hop in which": "an atom of N moves 2.96 Å", "that atom's nearest atoms' distances, Å": {"Nb": [2.01, 2.02, 2.35, 2.35, 2.35, 2.35], "N": [2.25]}, "guest's nearest atoms' distances, Å": {"Nb": [2.3, 2.3, 2.39, 2.39, 2.39, 2.39], "N": [2.93, 2.94, 2.94]}, "guest's Bader charge, e": -0.92, "guest's Bader volume, Å³": 13.2, "guest's moment, μB": 0.08, "relaxation volume, Å³": 12.1, "atoms around the guest (x y z from it, Å)": "Nb 1.45 0.83 1.58; Nb 1.46 0.83 -1.58; Nb -1.68 0.80 -1.49; Nb -1.68 0.80 1.50; Nb -0.14 -1.86 -1.49; Nb -0.14 -1.86 1.50; N 2.54 1.46 0.00; N -0.16 -0.09 -2.93; N -0.16 -0.09 2.94; N -1.65 2.49 0.00; N 1.34 -2.68 0.00; N -3.12 -0.06 0.00; N -1.61 -2.68 0.00"}, "path": {"about": "Energies here are r²SCAN's with the quicker settings, over form A, which is the lowest with the final ones. These hops can be repeated without end, and each round advances the guest by 2.56 Å along [1 2 0] on average.", "forms": {"A": {"energy, eV": 0.0, "form": "The guest is on a site of N, 0.19 Å from its centre. Empty site: N (2.8 Å from the guest)."}, "B": {"energy, eV": 2.07, "form": "The guest is on a site of N, 0.06 Å from its centre. Empty or shared sites: N (3.0 Å from the guest), N (3.0 Å from the guest). An atom of N lies off the sites, 1.87 Å from the guest."}, "C": {"energy, eV": 0.51, "form": "The guest lies off the sites, 1.48 Å from the nearest. Empty sites: N (1.5 Å from the guest), N (1.7 Å from the guest)."}}, "hops": [{"from": "A", "to": "B", "in which": "an atom of N moves 1.72 Å", "top, eV": 2.48}, {"from": "B", "to": "A", "in which": "an atom of N moves 1.72 Å", "top, eV": 2.48}, {"from": "A", "to": "C", "in which": "the guest moves 1.28 Å", "top, eV": 0.53}, {"from": "C", "to": "A", "in which": "the guest moves 1.28 Å", "top, eV": 0.53}, {"from": "A", "to": "A", "in which": "an atom of N moves 2.96 Å", "top, eV": 2.92}]}, "run_times": ["r²SCAN relaxation of the perfect supercell, in our DFT code (128 atoms): 78 s on 16 vCPUs (AMD EPYC).", "r²SCAN single points at the full cutoff, on the fine mesh with a search for lower electronic states, and on the coarse mesh, in our DFT code, 7 runs (127 to 128 atoms): 504 to 2,505 s each on 16 vCPUs (AMD EPYC).", "single points in PBEsol, RPBE, optB86b-vdW, in our DFT code, 4 runs (127 to 128 atoms): 111 to 3,868 s each on 8 vCPUs (AMD EPYC).", "relaxations of a reference crystal or molecule in each functional, in our DFT code, 8 runs (1 to 2 atoms): 6 to 19 s each on 8 vCPUs (AMD EPYC).", "a search for forms and paths with the learned potential PET-OMat-S 1.0, which only proposes structures (127 atoms): 470 s on 8 vCPUs (AMD EPYC).", "a stretch of the search for the lowest path, which is many r²SCAN relaxations and elastic bands, in our DFT code, 2 runs (127 atoms): 22 to 2,980 s each on 16 vCPUs (AMD EPYC).", "single points in HSE06, in our DFT code (127 atoms): 103 s on one H200.", "a search for single sites' forms with the learned potential PET-OMat-S 1.0, which only proposes structures, 2 runs (127 to 128 atoms): 44 to 200 s each on 4 vCPUs (Intel Xeon).", "r²SCAN relaxations of one site, in our DFT code, 2 runs (127 to 128 atoms): 66 to 128 s each on 8 vCPUs (AMD EPYC)."]}